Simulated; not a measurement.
{"material": "amorphous SiO₂/largely crystalline HfO₂ with an oxide layer of 75% Sn and 25% Lu", "family": "dipole layers between amorphous silica and largely crystalline hafnia", "design": {"dopant": "Lu", "codopant": "Sn", "share": 75}, "added_cations_1e14_per_cm2": {"Lu": 1.81, "Sn": 5.44}, "method": "Learned potentials made this structure. NEP89 quenched the two films, and PET-MAD relaxed them, and then, with every mass set to 25 u, melted the middle of the stack at 5000 K, held it at 3200 K for 4.5 ps, cooled it to 1400 K in 9 ps and then to 100 K, and relaxed it. r²SCAN at 500 eV (PAW, Γ point, dipole correction) then relaxed it for up to 12 steps, towards 0.12 eV/Å. Atoms tagged 0 stayed where the potentials put them, and those tagged 2 moved as one body. The undoped stacks' and crystalline oxides' values were calculated beforehand in the DFT code, with the same PAW files. A threshold shift is the vacuum step of a blank, which is the same stack with a layer of HfO₂, less this stack's.", "check_against_measurements": "This method missed its check: for six elements, differences between mean shifts were 0.32 V off, where 0.25 was allowed and predicting no change gives 0.44. That supports a large change's direction, and not its size. The other quantities are unchecked. No measured shift was compared for Lu. No measured shift was compared for Sn.", "limits": "There is no silicon channel, gate metal or fixed charge, and the layer was put at the interface by hand. The potentials have no explicit long-range electrostatics. PET-MAD's energies favour large dipoles more than r²SCAN's do, so it probably exaggerates differences between layers. The slab's free faces can set its gap. The melt's height is fixed by an assumed volume for each oxide, which the added thickness mostly repeats.", "note": "This is one small glass. Its step scatters from glass to glass by 0.6 to 1.2 V, depending on the layer, so only the mean of many is a prediction. A state's shares are as the DFT code divides it among the atoms, and another division would give other shares.", "zero_of_the_shifts": "The blank only adds HfO₂ to HfO₂, which should shift nothing, yet its vacuum step lies 0.26 ± 0.05 V from that of the stack with no layer, for an unknown cause. So the zero of these shifts is unsure by about that much, and those from the blank were mostly more negative than the measured ones. This layer's mean shift is negative from the blank and positive from the stack with no layer, so the calculation doesn't show which way it moves a threshold.", "threshold_shift_of_all_cells_V": {"mean": -0.09, "standard_error": 0.071, "cells": 122, "mean_from_the_stack_with_no_layer": 0.162}, "r2SCAN": {"vacuum_step_hafnia_less_silica_eV": -2.309, "slab_gap_eV": 2.725, "highest_filled_state_shares": {"O": 0.95, "Si": 0.04, "Hf": 0.0, "Sn": 0.0, "Lu": 0.01}, "lowest_empty_state_shares": {"O": 0.6, "Si": 0.01, "Hf": 0.05, "Sn": 0.33, "Lu": 0.01}, "threshold_shift_V": 0.717, "largest_force_left_eV_per_angstrom": 0.199, "dopants": {"Lu": {"effective_coordination_number": 4.39, "oxygen_bond_angstrom": 2.143, "share_of_its_oxygens_on_Si": 0.2, "share_of_its_oxygens_on_Hf": 0.7}, "Sn": {"effective_coordination_number": 4.75, "oxygen_bond_angstrom": 2.013, "share_of_its_oxygens_on_Si": 0.25, "share_of_its_oxygens_on_Hf": 0.62}}, "Si_O_Si_bridges": 45, "oxygens_on_one_Si": 7, "O_O_bonds": 0}, "structure_from_the_learned_potentials": {"cell_angstrom": [10.5, 10.5, 29.0], "elements": "O O O Si O O Si O O Si Si Si O O Si Si O Si O Si O Si Si Si O O Si O Si O O O Si Si O O Si O O Si O O Si O O O O O O O O O O Si O Si Si O O Si O O O O O O O O Si O O O O O O O Hf Hf Hf Hf Hf Hf O Hf O Hf O O O O Hf O Hf O O O Hf O O Hf O O O O O O Hf Hf O O O O Hf Hf O O O O O O O O O O Hf O O O O O Hf Hf Hf Hf O Hf O Hf O O O O O Hf O Sn O O O Sn Lu O O Sn O O O O O O Lu O Sn O Sn Sn O", "tags": "10010000100000111011110111110010001010000100001011110011000110000111010121122221211111121222112222112211111121212121211121222121221122221212122111111111111111111111111", "positions_angstrom": [[1.563, 0.064, 12.746], [1.394, 6.51, 7.345], [8.62, 4.161, 5.088], [0.417, 6.482, 10.923], [8.257, 10.079, 8.627], [5.277, 7.773, 5.56], [3.845, 8.242, 6.127], [9.301, 0.424, 6.526], [3.668, 6.459, 12.748], [4.896, 7.31, 8.838], [1.675, 0.043, 8.713], [8.517, 4.153, 8.216], [9.757, 8.275, 7.259], [2.667, 0.768, 7.676], [8.449, 10.228, 10.309], [6.894, 2.438, 11.015], [5.754, 2.616, 12.16], [6.628, 7.547, 6.413], [4.49, 6.266, 9.988], [3.153, 0.373, 12.934], [4.498, 1.368, 9.88], [8.58, 7.764, 12.138], [4.367, 3.67, 6.13], [4.104, 10.273, 10.258], [8.024, 8.818, 11.005], [10.12, 5.032, 11.154], [8.49, 4.99, 11.028], [2.175, 7.432, 15.039], [2.022, 5.938, 5.962], [6.277, 7.185, 7.98], [4.844, 8.918, 9.673], [3.202, 4.806, 5.996], [3.911, 0.792, 6.666], [8.727, 9.536, 7.177], [6.388, 2.921, 9.529], [3.847, 7.892, 7.731], [0.055, 0.654, 12.387], [3.892, 2.138, 5.708], [4.679, 3.568, 7.72], [0.535, 7.675, 8.066], [0.061, 2.708, 6.256], [8.017, 3.522, 11.511], [7.195, 4.681, 5.758], [7.486, 8.92, 6.346], [1.434, 8.998, 8.309], [0.747, 5.16, 5.246], [9.936, 0.078, 10.945], [3.81, 9.864, 5.885], [10.492, 7.049, 9.449], [7.464, 0.93, 10.858], [0.919, 5.529, 13.242], [3.322, 2.002, 12.883], [7.202, 4.192, 7.296], [10.064, 4.243, 5.907], [7.904, 6.278, 11.807], [3.491, 5.844, 11.27], [5.148, 2.332, 8.648], [7.341, 6.294, 5.697], [0.371, 0.977, 8.512], [4.316, 3.227, 12.575], [2.464, 10.39, 10.087], [2.702, 7.331, 5.373], [9.688, 4.899, 7.359], [8.979, 2.593, 8.332], [5.714, 4.137, 5.28], [2.0, 6.233, 10.762], [3.727, 4.218, 11.417], [8.163, 5.07, 9.465], [9.943, 1.676, 7.381], [4.357, 4.166, 13.959], [5.21, 1.019, 7.662], [4.175, 10.202, 11.869], [10.036, 0.776, 23.912], [9.555, 0.313, 13.605], [1.633, 3.892, 18.22], [1.287, 3.169, 21.896], [3.039, 4.586, 22.378], [1.287, 1.923, 23.484], [8.292, 7.168, 23.487], [8.356, 8.109, 19.766], [6.539, 4.587, 22.377], [4.77, 2.835, 19.784], [6.452, 1.623, 20.141], [9.75, 0.413, 18.226], [4.85, 1.395, 18.25], [8.508, 3.249, 16.38], [6.442, 4.265, 20.212], [8.298, 8.417, 21.905], [9.834, 1.776, 19.841], [1.288, 5.696, 22.097], [10.039, 9.832, 22.39], [1.29, 8.418, 21.904], [1.235, 2.768, 19.852], [8.226, 9.501, 18.307], [10.042, 8.464, 23.867], [3.038, 8.466, 23.86], [8.288, 1.921, 23.482], [3.036, 3.219, 23.852], [3.149, 4.323, 20.21], [6.458, 0.127, 18.506], [10.037, 3.217, 23.858], [4.787, 0.448, 22.094], [10.138, 9.565, 20.077], [10.07, 4.363, 16.75], [6.502, 9.481, 20.228], [10.121, 7.01, 19.957], [4.793, 8.051, 19.776], [3.108, 5.447, 18.451], [4.79, 5.7, 22.089], [6.6, 7.0, 19.997], [6.536, 3.218, 23.848], [9.87, 1.604, 16.507], [3.036, 9.834, 22.386], [3.085, 0.284, 18.565], [3.043, 6.024, 23.906], [3.416, 5.206, 16.204], [8.29, 0.444, 22.098], [10.262, 4.327, 20.211], [4.711, 9.398, 18.29], [5.825, 2.347, 15.57], [3.038, 0.778, 23.908], [8.353, 6.62, 18.223], [1.286, 0.446, 22.099], [4.785, 3.174, 21.894], [6.538, 9.835, 22.386], [2.989, 1.089, 16.583], [6.54, 6.024, 23.905], [2.963, 6.969, 19.86], [8.294, 3.169, 21.896], [8.29, 5.697, 22.094], [9.993, 5.413, 18.52], [6.602, 5.512, 18.541], [4.786, 1.924, 23.478], [4.791, 7.17, 23.484], [10.039, 6.022, 23.91], [10.04, 4.584, 22.382], [8.271, 4.096, 18.462], [1.29, 7.169, 23.488], [0.228, 2.269, 12.204], [6.541, 8.466, 23.858], [1.769, 9.16, 18.039], [4.789, 8.422, 21.902], [6.536, 0.777, 23.906], [1.294, 8.166, 19.812], [6.478, 10.279, 16.265], [1.14, 8.101, 16.468], [10.202, 7.561, 11.916], [4.849, 6.573, 18.26], [3.046, 1.746, 20.04], [5.061, 4.108, 15.923], [1.3, 2.562, 16.517], [3.75, 10.315, 14.337], [1.202, 6.583, 17.895], [4.777, 0.673, 15.751], [7.952, 1.564, 18.041], [1.195, 1.206, 18.422], [4.78, 4.062, 18.111], [1.672, 3.578, 14.74], [10.047, 9.218, 16.375], [2.984, 9.526, 20.281], [8.506, 9.731, 14.959], [8.232, 8.215, 13.635], [2.62, 5.59, 14.289], [8.945, 3.474, 14.484], [8.082, 2.729, 19.896], [0.112, 3.744, 13.457], [6.833, 4.785, 16.474]]}, "structure_after_r2SCAN": {"cell_angstrom": [10.5, 10.5, 29.0], "elements": "O O O Si O O Si O O Si Si Si O O Si Si O Si O Si O Si Si Si O O Si O Si O O O Si Si O O Si O O Si O O Si O O O O O O O O O O Si O Si Si O O Si O O O O O O O O Si O O O O O O O Hf Hf Hf Hf Hf Hf O Hf O Hf O O O O Hf O Hf O O O Hf O O Hf O O O O O O Hf Hf O O O O Hf Hf O O O O O O O O O O Hf O O O O O Hf Hf Hf Hf O Hf O Hf O O O O O Hf O Sn O O O Sn Lu O O Sn O O O O O O Lu O Sn O Sn Sn O", "tags": "10010000100000111011110111110010001010000100001011110011000110000111010121122221211111121222112222112211111121212121211121222121221122221212122111111111111111111111111", "positions_angstrom": [[1.644, 0.034, 12.774], [1.394, 6.51, 7.345], [8.62, 4.161, 5.088], [0.592, 6.434, 10.962], [8.257, 10.079, 8.627], [5.277, 7.773, 5.56], [3.845, 8.242, 6.127], [9.301, 0.424, 6.526], [3.889, 6.455, 12.419], [4.896, 7.31, 8.838], [1.675, 0.043, 8.713], [8.517, 4.153, 8.216], [9.757, 8.275, 7.259], [2.667, 0.768, 7.676], [8.53, 10.195, 10.276], [6.98, 2.399, 10.941], [5.822, 2.515, 12.064], [6.628, 7.547, 6.413], [4.633, 6.098, 9.83], [3.239, 0.312, 12.937], [4.51, 1.35, 9.879], [8.691, 7.755, 12.093], [4.367, 3.67, 6.13], [4.112, 10.249, 10.24], [8.092, 8.801, 10.984], [10.154, 4.962, 11.065], [8.501, 4.996, 10.981], [2.346, 7.563, 14.53], [2.022, 5.938, 5.962], [6.277, 7.185, 7.98], [4.826, 8.856, 9.704], [3.202, 4.806, 5.996], [3.911, 0.792, 6.666], [8.727, 9.536, 7.177], [6.426, 2.886, 9.485], [3.847, 7.892, 7.731], [0.181, 0.668, 12.256], [3.892, 2.138, 5.708], [4.679, 3.568, 7.72], [0.535, 7.675, 8.066], [0.061, 2.708, 6.256], [8.059, 3.515, 11.44], [7.195, 4.681, 5.758], [7.486, 8.92, 6.346], [1.434, 8.998, 8.309], [0.747, 5.16, 5.246], [10.048, 0.008, 10.866], [3.81, 9.864, 5.885], [10.552, 7.038, 9.484], [7.58, 0.914, 10.827], [1.201, 5.696, 12.66], [3.48, 1.943, 12.959], [7.202, 4.192, 7.296], [10.064, 4.243, 5.907], [7.992, 6.272, 11.81], [3.578, 5.721, 11.024], [5.148, 2.332, 8.648], [7.341, 6.294, 5.697], [0.371, 0.977, 8.512], [4.404, 3.168, 12.44], [2.474, 10.384, 10.089], [2.702, 7.331, 5.373], [9.688, 4.899, 7.359], [8.979, 2.593, 8.332], [5.714, 4.137, 5.28], [2.134, 6.151, 10.433], [3.718, 4.083, 11.272], [8.153, 5.108, 9.438], [9.943, 1.676, 7.381], [4.57, 4.235, 13.694], [5.21, 1.019, 7.662], [4.233, 10.163, 11.851], [10.498, 0.996, 23.45], [9.609, 0.463, 13.438], [1.927, 4.232, 17.86], [1.749, 3.39, 21.434], [3.501, 4.807, 21.915], [1.749, 2.144, 23.022], [8.755, 7.389, 23.025], [8.816, 8.349, 19.283], [7.001, 4.808, 21.914], [5.212, 3.076, 19.344], [6.921, 1.867, 19.709], [10.189, 0.679, 17.704], [5.302, 1.632, 17.85], [8.928, 3.57, 15.904], [6.9, 4.506, 19.736], [8.76, 8.638, 21.442], [10.253, 2.002, 19.388], [1.75, 5.917, 21.634], [10.502, 10.053, 21.928], [1.752, 8.639, 21.442], [1.622, 2.981, 19.419], [8.644, 9.732, 17.798], [10.505, 8.685, 23.404], [3.5, 8.687, 23.398], [8.75, 2.142, 23.02], [3.498, 3.44, 23.39], [3.626, 4.574, 19.762], [6.901, 0.374, 18.082], [10.499, 3.438, 23.395], [5.25, 0.669, 21.631], [10.593, 9.796, 19.569], [10.463, 4.751, 16.228], [6.973, 9.714, 19.777], [10.572, 7.241, 19.507], [5.238, 8.291, 19.313], [3.531, 5.707, 18.036], [5.252, 5.921, 21.627], [7.057, 7.248, 19.523], [6.998, 3.438, 23.386], [10.336, 1.995, 16.093], [3.498, 10.055, 21.924], [3.524, 0.571, 18.134], [3.505, 6.244, 23.443], [3.688, 5.35, 15.846], [8.752, 0.665, 21.636], [10.652, 4.538, 19.786], [5.151, 9.651, 17.857], [6.214, 2.542, 15.159], [3.5, 0.999, 23.446], [8.805, 6.868, 17.75], [1.748, 0.667, 21.637], [5.248, 3.395, 21.431], [7.0, 10.056, 21.923], [3.454, 1.603, 16.199], [7.002, 6.245, 23.442], [3.41, 7.226, 19.428], [8.756, 3.39, 21.434], [8.753, 5.918, 21.631], [10.468, 5.647, 18.074], [7.061, 5.774, 18.07], [5.249, 2.145, 23.016], [5.253, 7.391, 23.021], [10.501, 6.243, 23.447], [10.502, 4.805, 21.919], [8.738, 4.35, 18.004], [1.752, 7.39, 23.026], [0.498, 2.236, 11.928], [7.003, 8.687, 23.395], [2.33, 9.408, 17.559], [5.251, 8.643, 21.439], [6.998, 0.998, 23.444], [1.743, 8.421, 19.336], [6.804, 10.484, 15.866], [1.582, 8.398, 16.037], [10.296, 7.553, 11.88], [5.285, 6.811, 17.81], [3.467, 2.014, 19.593], [5.399, 4.278, 15.557], [1.728, 2.957, 16.099], [3.879, 10.241, 14.34], [1.646, 6.898, 17.477], [5.13, 0.908, 15.336], [8.379, 1.796, 17.574], [1.625, 1.448, 17.969], [5.173, 4.288, 17.671], [1.88, 3.874, 14.232], [10.535, 9.585, 16.067], [3.425, 9.789, 19.825], [8.701, 9.794, 14.829], [8.381, 8.219, 13.597], [2.82, 5.71, 13.93], [9.233, 3.766, 14.008], [8.529, 2.983, 19.431], [0.326, 3.914, 12.884], [7.189, 4.999, 16.034]]}, "run_times": ["melt and quench of 2 cells with the learned potential PET-MAD, 64 runs (167 atoms): 2,305 to 6,877 s each on 4 vCPUs (AMD EPYC, Intel Xeon).", "r²SCAN relaxation, 128 runs (167 atoms): 154 to 1,148 s each on 16 vCPUs (AMD EPYC, Intel Xeon).", "HSE06 single point, 4 runs (167 atoms): 559 to 958 s each on 16 vCPUs (AMD EPYC, Intel Xeon)."]}